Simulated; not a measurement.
{"formula": "Hf2Ir2BiSb", "space_group": "Pm", "property": "relaxed structure and formation energy", "method": {"name": "r²SCAN", "program": "dft", "known_error": "On compounds other than oxides and halides in our tests, it missed measured formation enthalpies by 0.06 eV per atom and volumes by 1.6% on average. Its competing phases and elements may have used any of our builds. Put on one zero, their energies agreed within 0.13 meV per atom in nine of ten, but about one magnetic run in fifty ended in another state."}, "notes": ["A learned potential took the relaxation's first steps, and DFT finished it. No distortion of lower symmetry was looked for, except any that an order of spins or orbitals brings, so the crystal may be unstable against one.", "The values with spin–orbit coupling rest on a further run, with no atom moved. All the others leave it out. In our tests on four compounds of Pb, formation energies lay 0.12 eV per atom below measured enthalpies on average without the coupling, and 0.03 below with it.", "The hull is built from a list of measured and predicted phases of these elements, in the same method. Most of those were relaxed by a learned potential and then loosely by DFT, which in a few left the potential's cell as it was.", "In our tests the cohesive energies of 22 transition metals missed by 0.4 eV per atom on average, and a compound carries its elements' errors in proportion.", "Without spin–orbit coupling, which lowers free atoms of Tl, Pb, Bi and Po, the cohesive energy is too high.", "A label such as Hf1 counts that element's sites, in the structure's order.", "Our list of phases has no other structure of this formula, so none was compared.", "Its band edges weren't searched for again with spin–orbit coupling, so its gap with that may be too wide. Its two gaps alone don't show whether spin–orbit coupling has inverted the bands.", "Without spin–orbit coupling, the gap in r²SCAN of a compound of Pb, Bi or Po can be far wider than the real one, as it is in PbTe and Bi₂Te₃.", "With spin–orbit coupling a gap in r²SCAN is usually too narrow, unless the bands are inverted, so it needn't be nearer the real one than the gap without."], "caution": "Some of these results are doubtful; see the notes after them.", "structure": {"cell": {"a": 11.012, "b": 4.493, "c": 11.021, "beta": 109.49}, "sites": [["Hf", "1a", 0, 0, 0], ["Hf", "1a", 0.2467, 0, 0.7486], ["Hf", "1a", 0.4979, 0, 0.4952], ["Hf", "1a", 0.7467, 0, 0.2477], ["Hf", "1b", 0.1219, 0.5, 0.3691], ["Hf", "1b", 0.3712, 0.5, 0.1248], ["Hf", "1b", 0.6245, 0.5, 0.8744], ["Hf", "1b", 0.8738, 0.5, 0.6226], ["Ir", "1a", 0.0027, 0, 0.7524], ["Ir", "1a", 0.2468, 0, 0.4911], ["Ir", "1a", 0.4964, 0, 0.2516], ["Ir", "1a", 0.752, 0, 0.002], ["Ir", "1b", 0.1232, 0.5, 0.1231], ["Ir", "1b", 0.3686, 0.5, 0.8737], ["Ir", "1b", 0.6245, 0.5, 0.6189], ["Ir", "1b", 0.8678, 0.5, 0.3682], ["Bi", "1a", 0.4978, 0, 0.999], ["Bi", "1a", 0.749, 0, 0.7486], ["Bi", "1a", 0.9976, 0, 0.4972], ["Bi", "1b", 0.3729, 0.5, 0.6225], ["Sb", "1a", 0.2474, 0, 0.2468], ["Sb", "1b", 0.1227, 0.5, 0.874], ["Sb", "1b", 0.6223, 0.5, 0.372], ["Sb", "1b", 0.8733, 0.5, 0.1231]], "relaxed_in": "r²SCAN", "before_relaxation": {"source": "a calculated one from the Open Quantum Materials Database", "space_group": "Pm", "cell": {"a": 11.07, "b": 4.516, "c": 11.079, "beta": 109.49}, "sites": [["Hf", "1a", 0, 0, 0], ["Hf", "1a", 0.2462, 0, 0.7486], ["Hf", "1a", 0.4975, 0, 0.4947], ["Hf", "1a", 0.7467, 0, 0.2476], ["Hf", "1b", 0.1218, 0.5, 0.3688], ["Hf", "1b", 0.371, 0.5, 0.1248], ["Hf", "1b", 0.6244, 0.5, 0.8744], ["Hf", "1b", 0.8733, 0.5, 0.6224], ["Ir", "1a", 0.0024, 0, 0.7526], ["Ir", "1a", 0.2466, 0, 0.4906], ["Ir", "1a", 0.4964, 0, 0.2516], ["Ir", "1a", 0.7522, 0, 0.002], ["Ir", "1b", 0.1232, 0.5, 0.123], ["Ir", "1b", 0.3679, 0.5, 0.8736], ["Ir", "1b", 0.624, 0.5, 0.6182], ["Ir", "1b", 0.8675, 0.5, 0.3678], ["Bi", "1a", 0.4977, 0, 0.9988], ["Bi", "1a", 0.7484, 0, 0.7483], ["Bi", "1a", 0.9974, 0, 0.4972], ["Bi", "1b", 0.3726, 0.5, 0.6225], ["Sb", "1a", 0.2472, 0, 0.2465], ["Sb", "1b", 0.1222, 0.5, 0.8738], ["Sb", "1b", 0.6222, 0.5, 0.3716], ["Sb", "1b", 0.8733, 0.5, 0.1229]]}}, "values": {"formation_energy_eV_per_atom": -0.873, "energy_above_hull_meV_per_atom": 0, "cohesive_energy_eV_per_atom": 6.17, "band_gap_eV": 0.49, "gap_is_direct": true, "least_direct_gap_eV": 0.49, "density_g_per_cm3": 13.86, "volume_Å3_per_atom": 21.42, "magnetic_order": "none", "formation_energy_with_spin_orbit_eV_per_atom": -0.842, "band_gap_with_spin_orbit_eV": 0.36, "least_direct_gap_with_spin_orbit_eV": 0.36, "dimensions_of_bonding": 3, "is_polar": true, "nearest_neighbours_Å": {"Hf–Ir": 2.68, "Ir–Sb": 2.69, "Ir–Bi": 2.77}, "neighbours": {"Hf1": "4 Ir at 2.74 Å, 5 Sb (1 at 3.14, 2 at 3.17 and 2 at 3.18 Å) and 1 Bi at 3.20 Å", "Hf2 and Hf8": "4 Ir at 2.70 to 2.84 Å, 2 Sb at 3.17 to 3.19 Å and 4 Bi at 3.17 to 3.19 Å", "Hf3 and Hf5": "4 Ir at 2.68 to 2.80 Å, 3 Sb at 3.15 to 3.17 Å and 3 Bi at 3.19 to 3.21 Å", "Hf4 and Hf6": "4 Ir at 2.72 to 2.77 Å, 2 Bi at 3.16 to 3.19 Å and 4 Sb at 3.15 to 3.19 Å", "Hf7": "4 Ir (2 at 2.77 and 2 at 2.82 Å), 1 Sb at 3.16 Å and 5 Bi (2 at 3.18, 2 at 3.19 and 1 at 3.20 Å)", "Ir1, Ir4 and Ir8": "4 Hf at 2.70 to 2.80 Å, 2 Sb at 2.72 Å and 2 Bi at 2.78 to 2.79 Å", "Ir2, Ir6 and Ir7": "1 Sb at 2.69 to 2.71 Å, 4 Hf at 2.73 to 2.84 Å and 3 Bi at 2.77 to 2.78 Å", "Ir3": "4 Hf (1 at 2.68, 2 at 2.76 and 1 at 2.77 Å), 3 Sb (1 at 2.73 and 2 at 2.74 Å) and 1 Bi at 2.79 Å", "Ir5": "4 Hf (2 at 2.72 and 2 at 2.74 Å) and 4 Sb (3 at 2.74 and 1 at 2.75 Å)", "Bi1, Bi2, Bi3 and Bi4": "4 Ir at 2.77 to 2.79 Å and 6 Hf at 3.16 to 3.21 Å", "Sb1, Sb2, Sb3 and Sb4": "4 Ir at 2.69 to 2.75 Å and 6 Hf at 3.14 to 3.19 Å"}, "lowest_mixture_of_other_formulas": [{"formula": "HfIrSb", "space_group": "F-43m", "share_of_atoms": 0.5, "formation_energy_eV_per_atom": -1.045, "structure_is_from": "OQMD"}, {"formula": "HfIr", "space_group": "Cmcm", "share_of_atoms": 0.333, "formation_energy_eV_per_atom": -1.053, "structure_is_by_analogy": true}, {"formula": "Bi", "share_of_atoms": 0.167}], "energy_above_that_mixture_meV_per_atom": 0}, "notes_on_the_results": {"notes": ["With a gap as narrow as this crystal's, r²SCAN can put the wrong valley lowest, as it does in Ge.", "The formation energy is relative to hcp Hf, fcc Ir, rhombohedral Bi and rhombohedral Sb.", "No moments survive from a start with parallel spins.", "The band gap is direct, at Γ."]}, "run_times": {"relaxation_and_ground_state": ["The learned potential PET-MAD, first guess at the structure, which DFT may not use (24 atoms): 12 s on 4 vCPUs (Intel Xeon).", "r²SCAN single point, 2 runs (24 atoms): 32 s (24 k-points) and 55 s (16 k-points, spin-polarised) on 4 vCPUs (AMD EPYC).", "r²SCAN single point, 2 runs (24 atoms): 33 s (84 k-points) and 38 s (96 k-points) on 16 vCPUs (AMD EPYC).", "r²SCAN relaxation (24 atoms, 40 k-points, 5 steps): 34 s on 16 vCPUs (AMD EPYC).", "r²SCAN single point with band energies, 3 runs (24 atoms, 48 k-points): from 17 s (bands at 8 k-points) to 85 s (bands at 100 k-points) on 16 vCPUs (AMD EPYC), summing to 2.3 min.", "r²SCAN+SOC single point with band energies (24 atoms, 24 k-points, bands at 14 k-points): 1.8 min on 16 vCPUs (AMD EPYC).", "Together these used 1.7 vCPU-hours."]}}